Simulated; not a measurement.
{"formula": "Dy5(BO3)2F9", "space_group": "C2/c", "property": "band gap under pressure", "method": {"name": "r²SCAN, from cells of slightly less and more volume with the shape and atoms relaxed, at 0 K", "program": "our DFT code", "known_error": "In our tests of r²SCAN on nine mostly stiff crystals without moments, the gap's dE/d ln V was on average 1.0 eV from the measured one and its dE/dP 7 meV per GPa, though a soft crystal's error per GPa can be many times that; none of those tests used our PAW files with 4f in the core."}, "notes": ["With 4f held in the core, the band edges are those of the other electrons, and the real crystal may have a 4f level between them.", "The remaining notes are on the crystal's structure and ground state.", "Dy is calculated as trivalent, with its 4f electrons held in the core, so their moment and levels are left out. Its PAW file is pslibrary's, regenerated with an added f projector that was set by agreement with VASP.", "The gap in r²SCAN is usually too narrow, but the 4f levels that are left out, above all Pr's and Tb's, can really lie inside a wide gap, and make the real one narrower still."], "values": {"gap_slope_with_pressure_meV_per_GPa": 65.5, "gap_slope_with_log_volume_eV": -8.43, "least_direct_gap_slope_with_log_volume_eV": -8.62, "hydrostatic_bulk_modulus_GPa": 129}, "structure": {"cell": {"a": 20.326, "b": 6.074, "c": 8.228, "beta": 100.08}, "sites": [["Dy", "4e", 0, 0.1076, 0.25], ["Dy", "8f", 0.1101, 0.3886, 0.904], ["Dy", "8f", 0.194, 0.121, 0.3186], ["B", "8f", 0.1116, 0.0964, 0.5615], ["O", "8f", 0.0915, 0.2391, 0.4343], ["O", "8f", 0.0928, 0.1034, 0.7143], ["O", "8f", 0.159, 0.0591, 0.0382], ["F", "4e", 0, 0.4848, 0.25], ["F", "8f", 0.0313, 0.1798, 0.9833], ["F", "8f", 0.1323, 0.4242, 0.1838], ["F", "8f", 0.2111, 0.4248, 0.4808], ["F", "8f", 0.2236, 0.2252, 0.7882]], "relaxed_in": "r²SCAN", "starting_structure": "a calculated one from the Materials Project"}, "ground_state": {"method": "r²SCAN", "program": "our DFT code", "energy_above_hull_meV_per_atom": 12, "band_gap_eV": 6.78, "magnetic_order_without_4f_moments": "none"}, "notes_on_the_results": {"notes": ["With 2% less and more volume (steps of 0.02 in ln V), and the shape and atoms relaxed, the pressure changes by +2.74 and −2.40 GPa, which is a bulk modulus of 129 GPa. Each 1% of volume changes a by 0.57%, b by 0.20% and c by 0.26%, and the angles too.", "The r²SCAN gap changes by +165 meV when squeezed and by −172 meV when stretched, so dE/d ln V is −8.43 eV and dE/dP is 65.5 meV per GPa.", "The least direct gap changes by +169 meV when squeezed and by −175 meV when stretched, so its dE/d ln V is −8.62 eV and its dE/dP is 67.0 meV per GPa."]}, "run_times": {"this_property": ["Our DFT code, r²SCAN relaxation in a fixed cell, 7 runs (44 atoms, 100 k-points): from 67 s (4 steps) to 2.8 min (6 steps) on 16 vCPUs (Intel Xeon), summing to 13 min.", "Our DFT code, r²SCAN single point with band energies, 3 runs (44 atoms, 25 k-points, bands at 30 k-points): 20 to 35 s each on 16 vCPUs (Intel Xeon), summing to 78 s.", "Together these used 3.8 vCPU-hours."]}}